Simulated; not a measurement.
{"formula": "La3CoSiS7", "space_group": "P6_3", "property": "magnetic ground state among collinear orders", "method": {"name": "r²SCAN", "program": "dft", "known_error": "On insulators without a U in our tests, it told rightly whether a magnet has a net moment or is an antiferromagnet in 124 of 135, missed measured ordered moments by 0.4 μB on average, and gave an order to 9 of 22 that really have none. Its competing phases and elements may have used one too. Put on one zero, their energies agreed within 0.13 meV per atom in nine of ten, but about one magnetic run in fifty ended in another state."}, "notes": ["The moments are spins alone, and a site's is that within a sphere whose radius is about 0.4 of its atom's shortest bond."], "caution": "Some of these results are doubtful; see the notes after them.", "structure": {"cell": {"a": 10.337, "c": 5.759}, "sites": [["La", "6c", 0.1236, 0.3555, 0], ["Co", "2a", 0, 0, 0.2572], ["Si", "2b", "1/3", "2/3", 0.584], ["S", "2b", "1/3", "2/3", 0.2205], ["S", "6c", 0.0816, 0.2361, 0.4836], ["S", "6c", 0.1152, 0.5898, 0.7216]], "relaxed_in": "r²SCAN", "starting_structure": "a calculated one from the Materials Project"}, "values": {"magnetic_order": "antiferromagnetic", "kind_of_order_is_decided_in_this_method": true, "net_moment_μB_per_formula_unit": 0.0, "site_moments_μB": {"Co": [1.87, -1.87]}, "list_of_orders": [{"order": "spins opposed in all of the Co–Co pairs at 2.88 Å and 2/3 at 10.34 Å", "energy_meV_per_magnetic_atom": -28}, {"order": "the ground state's order (spins opposed in all of the Co–Co pairs at 2.88 Å and none at 10.34 Å)", "energy_meV_per_magnetic_atom": -28}, {"order": "spins opposed in half of the Co–Co pairs at 2.88 Å and none at 10.34 Å", "energy_meV_per_magnetic_atom": -15.4}, {"order": "spins opposed in half of the Co–Co pairs at 2.88 Å and 2/3 at 10.34 Å", "energy_meV_per_magnetic_atom": -15.4}, {"order": "parallel spins", "energy_meV_per_magnetic_atom": 0}]}, "ground_state": {"method": "r²SCAN", "program": "dft", "energy_above_hull_meV_per_atom": 9}, "notes_on_the_results": {"notes": ["By their coarse meshes of k-points, the list's energies can be several meV off.", "Spins are opposed in all of the Co–Co pairs at 2.88 Å. The spins form alternating (001) layers, 2.9 Å apart.", "This is the lowest state found from seven collinear starts. The list's distances and energies, per Co, are from rougher runs with fewer k-points, on the structure relaxed from parallel spins. With the two compared states relaxed and with the full k-points, this state lies 30 meV per Co below parallel spins. The list leaves out further states, from 0.0 up.", "Without a U, the gap in r²SCAN of a compound with moments on an open d shell can be several times too narrow."]}}